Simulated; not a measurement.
{"formula": "SrCa3Au4", "space_group": "P4/mmm", "property": "Mössbauer parameters", "of": {"nucleus": "197Au"}, "method": {"name": "r²SCAN", "program": "dft", "known_error": "Those of linear gold(I) were 11 to 38% too small, and those of square-planar gold(III) up to 1.9 mm/s off, most of all where the measured one is near zero."}, "notes": ["Spin–orbit coupling is left out, which can move the gradients at and beside Au. In our tests it moved some heavy elements' by next to nothing, and Bi's in Bi₂Se₃ by over half.", "The line was fitted to shifts from −1.47 to +2.45 mm/s, so one outside that range may be further off."], "values": {"sites": {"Au": {"isomer_shift_mm_per_s": null, "quadrupole_splitting_mm_per_s": 0.44, "Vzz_1e21_V_per_m2": 3.93, "asymmetry": 0.58, "Vzz_axis": "at right angles to c"}}}, "structure": {"cell": {"a": 5.186, "c": 7.293}, "sites": [["Sr", "1a", 0, 0, 0], ["Ca", "1b", 0, 0, 0.5], ["Ca", "1c", 0.5, 0.5, 0], ["Ca", "1d", 0.5, 0.5, 0.5], ["Au", "4i", 0, 0.5, 0.2643]], "relaxed_in": "r²SCAN", "starting_structure": "a calculated one from the Alexandria database"}, "ground_state": {"method": "r²SCAN", "program": "dft", "energy_above_hull_meV_per_atom": 54, "magnetic_order": "none"}, "notes_on_the_results": {"notes": ["The parameters are for atoms at rest. Velocities are for the γ ray of 77.3 keV. The splitting has the sign of eQVzz, for the ground level's tabulated quadrupole moment Q of +547 mb (Stone, IAEA, INDC(NDS)-0833, 2021).", "At Au the isomer shift comes out as +6.59 mm/s.", "At Au, a coarser mesh of k-points changes the quadrupole splitting by 0.03 mm/s.", "By Löwdin's projections in the DFT code, Au's d orbitals hold 9.71 electrons, and dxy + dx²−y² − (dxz + dyz)/2 − dz² is 0.00, with z along the axis of Vzz. These counts move charge from anions to cations, so they compare only between sites with like neighbours, and to about 0.03 electron. A positive imbalance makes Vzz more positive, but uneven p orbitals, which aren't counted, often outweigh it.", "The isomer shift is against a source in Pt, from the density at the nucleus by a straight line that is fitted to the measured shifts of 12 sites. It misses those by nearly a fifth of their range, so the shift isn't given as a value."]}, "run_times": {"this_property": ["r²SCAN single point with electric field gradients (8 atoms, 1,936 k-points): 46 s on 4 vCPUs (Intel Xeon).", "r²SCAN single point with electric field gradients on a coarser k-mesh as a check (8 atoms, 864 k-points): 40 s on 4 vCPUs (Intel Xeon).", "r²SCAN single point (8 atoms, 490 k-points): 18 s on 4 vCPUs (AMD EPYC).", "Together these used 6.9 vCPU-minutes."]}}